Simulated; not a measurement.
{"formula": "SrCaAl4O8", "space_group": "Imm2", "property": "dielectric response", "method": {"name": "r²SCAN perturbation theory, at 0 K", "program": "dft", "known_error": "In our tests against measurements, in r²SCAN, electronic permittivities of main-group and closed-shell compounds were typically 4% too high (65 crystals), and static ones under 20 were 4% off (85, mostly measured at room temperature)."}, "notes": ["The indices and the reflectance, at normal incidence, hold well below the gap and above the vibrations, and the polarisability is by Clausius and Mossotti's relation. A single permittivity is a mean over directions, and the single index and the reflectance follow from the mean electronic permittivity. The principal indices are listed lowest first, and the birefringence is their spread.", "Tensors have x along a and y in the plane of a and b, and a Born tensor is that of the atom at its site's listed position, with a row for each direction of the field. An element's sites are numbered in the structure's order.", "The listed frequencies are harmonic, at Γ and transverse, with each degenerate set given once. Stability away from Γ wasn't calculated.", "The static permittivity is for a cell that keeps its shape, so it leaves out any part from a piezoelectric strain.", "The remaining notes are on the crystal's structure and ground state.", "The gap in r²SCAN is typically 20 to 30% too narrow, by our tests."], "structure": {"cell": {"a": 7.99, "b": 8.928, "c": 4.985}, "sites": [["Sr", "2a", 0, 0, 0], ["Ca", "2b", 0, 0.5, 0.4485], ["Al", "8e", 0.2084, 0.3336, 0.9738], ["O", "4c", 0.1969, 0, 0.5865], ["O", "4d", 0, 0.3309, 0.0776], ["O", "8e", 0.2127, 0.3308, 0.6204]], "relaxed_in": "r²SCAN", "starting_structure": "a calculated one, made by putting other elements into a structure from the Materials Project or the Crystallography Open Database and relaxing it with the learned potential PET-OMat"}, "values": {"static_permittivity": 10.9, "electronic_permittivity": 2.84, "ionic_permittivity": 8.07, "refractive_index": 1.69, "principal_refractive_indices": [1.677, 1.688, 1.694], "birefringence": 0.018, "reflectance_below_the_gap": 0.065, "electronic_polarisability_Å3_per_formula_unit": 16.2, "static_permittivity_tensor": [[11.7, 0, 0], [0, 11.8, 0], [0, 0, 9.25]], "electronic_permittivity_tensor": [[2.81, 0, 0], [0, 2.87, 0], [0, 0, 2.85]], "born_charges_e": [{"site": "Sr", "mean": 2.52, "tensor": [[2.79, 0, 0], [0, 2.45, 0], [0, 0, 2.33]]}, {"site": "Ca", "mean": 2.38, "tensor": [[2.36, 0, 0], [0, 2.37, 0], [0, 0, 2.41]]}, {"site": "Al", "mean": 2.5, "tensor": [[2.35, -0.07, -0.13], [-0.06, 2.57, 0], [-0.04, -0.04, 2.57]]}, {"site": "O1", "mean": -1.85, "tensor": [[-1.67, 0, 0.21], [0, -2.14, 0], [0.18, 0, -1.74]]}, {"site": "O2", "mean": -1.89, "tensor": [[-2.38, 0, 0], [0, -1.69, -0.16], [0, -0.11, -1.59]]}, {"site": "O3", "mean": -1.85, "tensor": [[-1.61, 0.25, 0.14], [0.24, -1.86, -0.15], [0.08, -0.13, -2.1]]}], "infrared_active_frequencies_cm-1": [88, 104, 107, 160, 167, 174, 205, 231, 235, 270, 289, 322, 360, 372, 379, 383, 450, 460, 472, 502, 586, 624, 634, 673, 684, 691, 782, 786, 801, 802, 906], "permittivity_that_each_adds": [1.7, 0.78, 1.86, 0.33, 0.45, 0.09, 0.64, 0.24, 0.22, 0.01, 0.06, 0.04, 0.05, 0.03, 0.04, 0.02, 0.22, 0.18, 0.11, 0.0, 0.0, 0.14, 0.1, 0.1, 0.11, 0.02, 0.04, 0.2, 0.15, 0.06, 0.1], "other_optical_frequencies_cm-1": [220, 245, 270, 325, 551, 785, 801, 916], "highest_polar_longitudinal_frequency_cm-1": 975}, "ground_state": {"method": "r²SCAN", "program": "dft", "energy_above_hull_meV_per_atom": 7, "magnetic_order": "none"}, "notes_on_the_results": {"notes": ["Of the 8.07 that the ions add to the mean permittivity, 1.86 comes from the vibration at 107 cm⁻¹ (kinetic energy 71% Sr and 19% O), 1.70 from that at 88 cm⁻¹ (67% Sr and 20% O) and 0.78 from that at 104 cm⁻¹ (75% Sr and 13% O). The polar vibrations' mean frequency, weighted by what each adds and taken over inverse squares, is 125 cm⁻¹.", "The lowest optical vibration's kinetic energy is 67% Sr and 20% O, and the highest one's 81% O and 19% Al."]}, "run_times": {"this_property": ["r²SCAN DFPT Γ-point phonons, permittivity and Born charges with their ground state (14 atoms, 72 k-points, further k-points of its own for the field's response): 14 s on 16 vCPUs (AMD EPYC)."]}}